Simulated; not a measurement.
{"material": "amorphous Al₆₂La₃₁Sc₇ oxide", "nominal_atomic_percent": {"Al": 24.8, "La": 12.4, "O": 60.0, "Sc": 2.8}, "how_its_cells_were_made": "The learned potential PET-MAD-S 1.6 cooled 6 melts of about 100 atoms (starting temperature 3400 to 4300 K) at 75 to 95 K/ps, with its pressure corrected to DFT's, to 45% of their starting temperature, and then to 300 K in a few ps. VASP, in r²SCAN+rVV10 without spin, then relaxed each glass's atoms and volume at 0 K. Springs kept the hot anions from pairing. So fast a quench leaves more disorder than a real glass has, and the composition may really crystallise or unmix.", "cell": "Number 1 of 6. One cell's values scatter about the glass's.", "atoms_in_the_cell": {"Al": 25, "La": 12, "O": 60, "Sc": 3}, "structure": {"method": "A learned potential's quench, last relaxed in r²SCAN+rVV10 by our DFT code.", "cubic_cell_side_angstrom": 10.971, "positions_angstrom": {"Al": [[2.9, 10.61, 8.41], [7.05, 5.54, 1.42], [1.88, 3.36, 8.96], [1.04, 10.88, 10.54], [4.76, 1.79, 8.23], [0.17, 2.7, 6.96], [1.22, 5.99, 10.33], [10.24, 9.87, 3.22], [9.33, 6.52, 0.26], [2.54, 7.31, 4.45], [8.13, 8.13, 2.89], [7.22, 4.07, 3.91], [7.73, 6.16, 8.97], [1.01, 5.9, 7.0], [2.19, 8.18, 9.13], [10.05, 1.44, 9.08], [9.99, 8.81, 9.11], [5.6, 7.0, 3.23], [4.05, 6.84, 6.78], [8.87, 2.43, 2.32], [4.78, 1.78, 3.32], [6.0, 8.87, 1.06], [7.51, 0.49, 3.58], [6.15, 4.28, 7.04], [9.04, 5.09, 6.01]], "La": [[8.01, 1.79, 6.42], [4.72, 10.12, 5.15], [0.56, 10.3, 6.19], [4.5, 5.39, 9.61], [1.46, 1.63, 3.11], [4.2, 0.32, 0.44], [2.04, 8.63, 1.72], [7.25, 3.11, 10.6], [10.76, 5.23, 3.21], [3.24, 3.22, 5.77], [3.93, 4.55, 2.35], [7.9, 8.47, 6.22]], "O": [[0.67, 10.53, 3.92], [0.67, 9.23, 9.83], [10.54, 2.89, 2.55], [10.54, 0.79, 10.63], [0.22, 2.77, 8.84], [5.88, 0.49, 2.96], [8.87, 9.95, 9.89], [7.38, 10.79, 5.19], [8.58, 6.74, 1.86], [9.33, 8.65, 4.08], [10.54, 9.35, 1.57], [2.07, 9.32, 7.58], [6.26, 7.1, 9.22], [10.26, 1.0, 7.35], [8.31, 1.7, 8.95], [6.01, 9.71, 10.49], [2.18, 3.9, 3.74], [4.69, 5.21, 6.85], [5.57, 4.62, 0.56], [6.31, 5.42, 3.12], [3.65, 7.25, 8.44], [1.27, 1.87, 5.84], [3.56, 3.03, 8.53], [9.22, 7.3, 9.65], [2.16, 4.51, 10.24], [8.16, 1.45, 0.96], [10.92, 5.91, 0.55], [1.33, 7.01, 3.24], [2.1, 0.8, 9.42], [7.29, 4.15, 5.77], [7.58, 9.37, 1.73], [6.7, 4.55, 8.67], [7.9, 3.93, 1.93], [4.09, 0.38, 7.4], [4.0, 6.63, 3.72], [1.48, 4.18, 7.3], [2.43, 6.58, 6.06], [9.67, 3.47, 6.47], [3.78, 2.17, 1.91], [2.4, 7.22, 10.78], [8.24, 6.22, 7.23], [5.17, 8.16, 6.52], [8.01, 5.45, 10.71], [9.16, 0.27, 2.93], [3.62, 1.18, 4.48], [3.51, 9.51, 9.65], [5.94, 7.14, 1.44], [8.77, 5.12, 4.22], [6.72, 9.93, 7.8], [9.89, 9.03, 7.37], [10.68, 5.9, 5.87], [4.41, 9.35, 1.71], [6.71, 8.07, 4.0], [5.71, 2.54, 6.99], [5.62, 1.4, 9.7], [5.3, 3.32, 3.93], [1.94, 10.93, 1.08], [2.88, 9.0, 4.56], [1.02, 6.67, 8.64], [7.89, 2.27, 3.87]], "Sc": [[7.2, 10.9, 9.37], [5.28, 8.69, 8.69], [9.12, 10.61, 0.82]]}}, "density": {"method": "The volume that VASP's r²SCAN+rVV10 gave after the learned potential's quench.", "known_error": "It was 4% from the measured density (root mean square) in 45 oxide glasses and dense films.", "g_per_cm3": 4.32}, "thermal_conductivity": {"method": "Calculated by the harmonic theory of Allen and Feldman, in r²SCAN+rVV10 without spin, by our plane-wave PAW DFT code. That relaxed the cell's atoms again at its volume, to 0.003 eV/Å, and found its force constants by perturbation theory, at 500 eV and Γ. They were interpolated to 4×4×4 wavevectors, with the long-ranged forces of the Born charges. A mode's diffusivity sums its couplings to the others by the heat flux, and we gave that sum's delta function a Gaussian's standard deviation of 1.2 meV, which is four spacings of the lower half of the modes. The modes have Bose–Einstein statistics, and the structure is frozen at every temperature. Anharmonicity, the long free paths of sound waves, any electrons' heat and a film's interfaces are left out.", "known_error": "It usually reads low, and it failed its check on films. For about 55 bulk oxide glasses at room temperature, it gave a median 0.8 of the measured value, and 0.65 to 1.1 for eight in ten. About a quarter of those were measured as diffusivities, which we multiplied by our own heat capacities. For 19 oxide and nitride films the median was 0.8 too, but that range was 0.5 to 1.6, and it predicted the changes between one laboratory's films no better than assuming none. In–Zn and In–Ga–Zn oxides read 0.45 to 0.75, and no oxide of Hf or Zr could be checked. Other temperatures are nearly unchecked, and the cold values can be much lower still, as Si₃N₄'s was at 100 K.", "cautions": ["Some of these results are doubtful; see the notes after them."], "at_300_k_w_per_m_k": 0.878, "along_x_y_and_z_at_300_k_w_per_m_k": [0.946, 0.933, 0.754], "by_temperature_w_per_m_k": {"100 K": 0.398, "150 K": 0.578, "200 K": 0.712, "250 K": 0.808, "300 K": 0.878, "400 K": 0.966, "500 K": 1.02, "600 K": 1.05}, "notes_on_the_results": {"cautions": ["In this cell, some interpolated modes away from Γ are imaginary, and are left out."]}}, "dielectric_response": {"method": "Perturbation theory in r²SCAN+rVV10 by our DFT code, on a shifted 2×2×2 mesh, with the ions' part from the harmonic modes at Γ. One soft mode can dominate that part in a cell.", "known_error": "These weren't themselves checked against measurements. In 356 oxide cells both constants were a median 2% above those of a method in VASP, whose static constant erred by about 25% against measured oxides. That one was 1.6 to 1.8 times too high for five of nine films with much La or Zr, and only 0.4 to 0.6 of the four highest measured constants, those of Nb₂O₅, SrTa₂O₆, LaLuO₃ and a bismuth borate.", "electronic_dielectric_constant": 3.33, "static_dielectric_constant": 14.3, "mean_born_charges_e": {"Al": 2.7, "La": 3.97, "O": -2.09, "Sc": 3.38}}, "run_times": ["r²SCAN+rVV10 relaxation, perturbation theory with a field and Allen–Feldman sums in our DFT code (100 atoms): 478 s on 16 vCPUs (AMD EPYC)."]}